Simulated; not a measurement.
{"series": "on β-Si₃N₄(0001) with 6.0 NH₂ and 6.0 NH per nm²: first TaL₅ binds at N–H and loses L as HL; and in this step NH₃ replaces the grafted group's L with NH₂, releasing HL", "what_changes": "the ligand L", "about": "These values are gathered from the members' own records, and the series may have further members that aren't given here. A pair of members is compared in the methods that have both. The methods disagree on it if two put it in opposite orders, each by more than any stated margin, and it's otherwise too close to tell if one is within that margin. Signs are counted likewise. A percentage is null where the mean size is within the margin. Agreement between methods doesn't show that they're right.", "quantities": [{"quantity": "the barrier from the lowest earlier minimum on the surface to the saddle, in eV", "methods_and_checks": ["Plane-wave PAW DFT on slabs in the DFT code, with no zero-point terms. A learned potential proposed the structures, r²SCAN+rVV10 converged them, and any other method is a single point on those. This sort of step missed our check against measurements. Against 4 measured apparent activation energies, of silanes with silica's OH and of water with Al–CH₃, with zero-point terms added, r²SCAN+rVV10 was off by 0.27 eV on average (31% of their mean size), and too low in 2. On the same structures the error was 0.26 eV (30%) in HSE06-D3(BJ), 0.28 eV (33%) in rev-vdW-DF2, 0.48 eV (56%) in RPBE. Of 5 differences over 0.3 eV between those cases, r²SCAN+rVV10 had the right sign in 3, and was off by 0.45 eV (55%) on average. One reference was measured in supercritical CO₂, and one is our slope through two measured rates. No barrier of a metal precursor, or on a nitride, was checked. As a rough test of energies, one molecule's ligand exchanges in r²SCAN+rVV10 released this share of a whole cycle's measured heat, which includes the film's condensation: 72% for Al₂O₃. RPBE has no dispersion term, so can put a state that dispersion binds, as it does a large adsorbed molecule, far too high. The methods' agreement is therefore also counted without it."], "members": [{"member": "Cl", "note": "Its own record lists a doubt. Its saddle is very loose, or another motion's.", "r²SCAN+rVV10": 1.17, "HSE06-D3(BJ)": 1.13, "rev-vdW-DF2": 1.07, "RPBE": 1.1, "ωB97M-V": 1.3}, {"member": "NMe₂", "r²SCAN+rVV10": 0.85, "HSE06-D3(BJ)": 0.97, "rev-vdW-DF2": 0.91, "RPBE": 1.28, "ωB97M-V": 0.9}], "agreement": {"margin": 0.03, "all methods but RPBE": {"on_each_member's_sign": {"agree": 2, "disagree": 0}, "on_each_pair's_order": {"agree": 1, "disagree": 0}}, "all methods": {"on_each_member's_sign": {"agree": 2, "disagree": 0}, "on_each_pair's_order": {"agree": 0, "disagree": 1}}, "HSE06-D3(BJ) against r²SCAN+rVV10": {"on_each_member's_sign": {"agree": 2, "disagree": 0}, "on_each_pair's_order": {"agree": 1, "disagree": 0}, "mean_difference": 0.04, "mean_absolute_difference_as_percent_of_the_mean_size": 7.9, "mean_absolute_difference_in_changes_between_members_as_percent_of_their_mean_size": 50.0}, "rev-vdW-DF2 against r²SCAN+rVV10": {"on_each_member's_sign": {"agree": 2, "disagree": 0}, "on_each_pair's_order": {"agree": 1, "disagree": 0}, "mean_difference": -0.02, "mean_absolute_difference_as_percent_of_the_mean_size": 7.9, "mean_absolute_difference_in_changes_between_members_as_percent_of_their_mean_size": 50.0}, "ωB97M-V against r²SCAN+rVV10": {"on_each_member's_sign": {"agree": 2, "disagree": 0}, "on_each_pair's_order": {"agree": 1, "disagree": 0}, "mean_difference": 0.09, "mean_absolute_difference_as_percent_of_the_mean_size": 8.9, "mean_absolute_difference_in_changes_between_members_as_percent_of_their_mean_size": 25.0}, "RPBE against r²SCAN+rVV10": {"on_each_member's_sign": {"agree": 2, "disagree": 0}, "on_each_pair's_order": {"agree": 0, "disagree": 1}, "mean_difference": 0.18, "mean_absolute_difference_as_percent_of_the_mean_size": 24.8, "mean_absolute_difference_in_changes_between_members_as_percent_of_their_mean_size": 156.2}}}, {"quantity": "the largest rise on the whole way from the reactants to the products, any desorption included, in eV", "methods_and_checks": ["Plane-wave PAW DFT on slabs in the DFT code, with no zero-point terms. A learned potential proposed the structures, r²SCAN+rVV10 converged them, and any other method is a single point on those. This sort of step missed our check against measurements. Against 4 measured apparent activation energies, of silanes with silica's OH and of water with Al–CH₃, with zero-point terms added, r²SCAN+rVV10 was off by 0.27 eV on average (31% of their mean size), and too low in 2. On the same structures the error was 0.26 eV (30%) in HSE06-D3(BJ), 0.28 eV (33%) in rev-vdW-DF2, 0.48 eV (56%) in RPBE. Of 5 differences over 0.3 eV between those cases, r²SCAN+rVV10 had the right sign in 3, and was off by 0.45 eV (55%) on average. One reference was measured in supercritical CO₂, and one is our slope through two measured rates. No barrier of a metal precursor, or on a nitride, was checked. As a rough test of energies, one molecule's ligand exchanges in r²SCAN+rVV10 released this share of a whole cycle's measured heat, which includes the film's condensation: 72% for Al₂O₃. RPBE has no dispersion term, so can put a state that dispersion binds, as it does a large adsorbed molecule, far too high. The methods' agreement is therefore also counted without it."], "members": [{"member": "Cl", "note": "Its own record lists a doubt.", "r²SCAN+rVV10": 1.85, "HSE06-D3(BJ)": 1.82, "rev-vdW-DF2": 1.71, "RPBE": 1.28, "ωB97M-V": 1.84}, {"member": "NMe₂", "r²SCAN+rVV10": 0.85, "HSE06-D3(BJ)": 0.97, "rev-vdW-DF2": 0.91, "RPBE": 1.36, "ωB97M-V": 0.9}], "agreement": {"margin": 0.03, "all methods but RPBE": {"on_each_member's_sign": {"agree": 2, "disagree": 0}, "on_each_pair's_order": {"agree": 1, "disagree": 0}}, "all methods": {"on_each_member's_sign": {"agree": 2, "disagree": 0}, "on_each_pair's_order": {"agree": 0, "disagree": 1}}, "HSE06-D3(BJ) against r²SCAN+rVV10": {"on_each_member's_sign": {"agree": 2, "disagree": 0}, "on_each_pair's_order": {"agree": 1, "disagree": 0}, "mean_difference": 0.045, "mean_absolute_difference_as_percent_of_the_mean_size": 5.6, "mean_absolute_difference_in_changes_between_members_as_percent_of_their_mean_size": 15.0}, "rev-vdW-DF2 against r²SCAN+rVV10": {"on_each_member's_sign": {"agree": 2, "disagree": 0}, "on_each_pair's_order": {"agree": 1, "disagree": 0}, "mean_difference": -0.04, "mean_absolute_difference_as_percent_of_the_mean_size": 7.4, "mean_absolute_difference_in_changes_between_members_as_percent_of_their_mean_size": 20.0}, "ωB97M-V against r²SCAN+rVV10": {"on_each_member's_sign": {"agree": 2, "disagree": 0}, "on_each_pair's_order": {"agree": 1, "disagree": 0}, "mean_difference": 0.02, "mean_absolute_difference_as_percent_of_the_mean_size": 2.2, "mean_absolute_difference_in_changes_between_members_as_percent_of_their_mean_size": 6.0}, "RPBE against r²SCAN+rVV10": {"on_each_member's_sign": {"agree": 2, "disagree": 0}, "on_each_pair's_order": {"agree": 0, "disagree": 1}, "mean_difference": -0.03, "mean_absolute_difference_as_percent_of_the_mean_size": 40.0, "mean_absolute_difference_in_changes_between_members_as_percent_of_their_mean_size": 108.0}}}, {"quantity": "the saddle's energy from the gas, in eV", "methods_and_checks": ["Plane-wave PAW DFT on slabs in the DFT code, with no zero-point terms. A learned potential proposed the structures, r²SCAN+rVV10 converged them, and any other method is a single point on those. This sort of step missed our check against measurements. Against 4 measured apparent activation energies, of silanes with silica's OH and of water with Al–CH₃, with zero-point terms added, r²SCAN+rVV10 was off by 0.27 eV on average (31% of their mean size), and too low in 2. On the same structures the error was 0.26 eV (30%) in HSE06-D3(BJ), 0.28 eV (33%) in rev-vdW-DF2, 0.48 eV (56%) in RPBE. Of 5 differences over 0.3 eV between those cases, r²SCAN+rVV10 had the right sign in 3, and was off by 0.45 eV (55%) on average. One reference was measured in supercritical CO₂, and one is our slope through two measured rates. No barrier of a metal precursor, or on a nitride, was checked. As a rough test of energies, one molecule's ligand exchanges in r²SCAN+rVV10 released this share of a whole cycle's measured heat, which includes the film's condensation: 72% for Al₂O₃. RPBE has no dispersion term, so can put a state that dispersion binds, as it does a large adsorbed molecule, far too high. The methods' agreement is therefore also counted without it."], "members": [{"member": "Cl", "note": "Its own record lists a doubt. Its saddle is very loose, or another motion's.", "r²SCAN+rVV10": 0.25, "HSE06-D3(BJ)": 0.27, "rev-vdW-DF2": 0.26, "RPBE": 0.7, "ωB97M-V": 0.36}, {"member": "NMe₂", "r²SCAN+rVV10": 0.5, "HSE06-D3(BJ)": 0.64, "rev-vdW-DF2": 0.62, "RPBE": 1.36, "ωB97M-V": 0.57}], "agreement": {"margin": 0.03, "all methods but RPBE": {"on_each_member's_sign": {"agree": 2, "disagree": 0}, "on_each_pair's_order": {"agree": 1, "disagree": 0}}, "all methods": {"on_each_member's_sign": {"agree": 2, "disagree": 0}, "on_each_pair's_order": {"agree": 1, "disagree": 0}}, "HSE06-D3(BJ) against r²SCAN+rVV10": {"on_each_member's_sign": {"agree": 2, "disagree": 0}, "on_each_pair's_order": {"agree": 1, "disagree": 0}, "mean_difference": 0.08, "mean_absolute_difference_as_percent_of_the_mean_size": 21.3, "mean_absolute_difference_in_changes_between_members_as_percent_of_their_mean_size": 48.0}, "rev-vdW-DF2 against r²SCAN+rVV10": {"on_each_member's_sign": {"agree": 2, "disagree": 0}, "on_each_pair's_order": {"agree": 1, "disagree": 0}, "mean_difference": 0.065, "mean_absolute_difference_as_percent_of_the_mean_size": 17.3, "mean_absolute_difference_in_changes_between_members_as_percent_of_their_mean_size": 44.0}, "ωB97M-V against r²SCAN+rVV10": {"on_each_member's_sign": {"agree": 2, "disagree": 0}, "on_each_pair's_order": {"agree": 1, "disagree": 0}, "mean_difference": 0.09, "mean_absolute_difference_as_percent_of_the_mean_size": 24.0, "mean_absolute_difference_in_changes_between_members_as_percent_of_their_mean_size": 16.0}, "RPBE against r²SCAN+rVV10": {"on_each_member's_sign": {"agree": 2, "disagree": 0}, "on_each_pair's_order": {"agree": 1, "disagree": 0}, "mean_difference": 0.655, "mean_absolute_difference_as_percent_of_the_mean_size": 174.7, "mean_absolute_difference_in_changes_between_members_as_percent_of_their_mean_size": 164.0}}}, {"quantity": "the adsorption energy, in eV", "methods_and_checks": ["Plane-wave PAW DFT on slabs in the DFT code, with no zero-point terms. A learned potential proposed the structures, r²SCAN+rVV10 converged them, and any other method is a single point on those. This sort of step missed our check against measurements. Against 4 measured apparent activation energies, of silanes with silica's OH and of water with Al–CH₃, with zero-point terms added, r²SCAN+rVV10 was off by 0.27 eV on average (31% of their mean size), and too low in 2. On the same structures the error was 0.26 eV (30%) in HSE06-D3(BJ), 0.28 eV (33%) in rev-vdW-DF2, 0.48 eV (56%) in RPBE. Of 5 differences over 0.3 eV between those cases, r²SCAN+rVV10 had the right sign in 3, and was off by 0.45 eV (55%) on average. One reference was measured in supercritical CO₂, and one is our slope through two measured rates. No barrier of a metal precursor, or on a nitride, was checked. As a rough test of energies, one molecule's ligand exchanges in r²SCAN+rVV10 released this share of a whole cycle's measured heat, which includes the film's condensation: 72% for Al₂O₃. RPBE has no dispersion term, so can put a state that dispersion binds, as it does a large adsorbed molecule, far too high. The methods' agreement is therefore also counted without it."], "members": [{"member": "Cl", "note": "Its own record lists a doubt.", "r²SCAN+rVV10": -0.92, "HSE06-D3(BJ)": -0.86, "rev-vdW-DF2": -0.81, "RPBE": -0.39, "ωB97M-V": -0.94}, {"member": "NMe₂", "r²SCAN+rVV10": -0.35, "HSE06-D3(BJ)": -0.33, "rev-vdW-DF2": -0.28, "RPBE": 0.08, "ωB97M-V": -0.33}], "agreement": {"margin": 0.03, "all methods but RPBE": {"on_each_member's_sign": {"agree": 2, "disagree": 0}, "on_each_pair's_order": {"agree": 1, "disagree": 0}}, "all methods": {"on_each_member's_sign": {"agree": 1, "disagree": 1}, "on_each_pair's_order": {"agree": 1, "disagree": 0}}, "HSE06-D3(BJ) against r²SCAN+rVV10": {"on_each_member's_sign": {"agree": 2, "disagree": 0}, "on_each_pair's_order": {"agree": 1, "disagree": 0}, "mean_difference": 0.04, "mean_absolute_difference_as_percent_of_the_mean_size": 6.3, "mean_absolute_difference_in_changes_between_members_as_percent_of_their_mean_size": 7.0}, "rev-vdW-DF2 against r²SCAN+rVV10": {"on_each_member's_sign": {"agree": 2, "disagree": 0}, "on_each_pair's_order": {"agree": 1, "disagree": 0}, "mean_difference": 0.09, "mean_absolute_difference_as_percent_of_the_mean_size": 14.2, "mean_absolute_difference_in_changes_between_members_as_percent_of_their_mean_size": 7.0}, "ωB97M-V against r²SCAN+rVV10": {"on_each_member's_sign": {"agree": 2, "disagree": 0}, "on_each_pair's_order": {"agree": 1, "disagree": 0}, "mean_difference": 0.0, "mean_absolute_difference_as_percent_of_the_mean_size": 3.1, "mean_absolute_difference_in_changes_between_members_as_percent_of_their_mean_size": 7.0}, "RPBE against r²SCAN+rVV10": {"on_each_member's_sign": {"agree": 1, "disagree": 1}, "on_each_pair's_order": {"agree": 1, "disagree": 0}, "mean_difference": 0.48, "mean_absolute_difference_as_percent_of_the_mean_size": 75.6, "mean_absolute_difference_in_changes_between_members_as_percent_of_their_mean_size": 17.5}}}, {"quantity": "the reaction energy, in eV", "methods_and_checks": ["Plane-wave PAW DFT on slabs in the DFT code, with no zero-point terms. A learned potential proposed the structures, r²SCAN+rVV10 converged them, and any other method is a single point on those. This sort of step missed our check against measurements. Against 4 measured apparent activation energies, of silanes with silica's OH and of water with Al–CH₃, with zero-point terms added, r²SCAN+rVV10 was off by 0.27 eV on average (31% of their mean size), and too low in 2. On the same structures the error was 0.26 eV (30%) in HSE06-D3(BJ), 0.28 eV (33%) in rev-vdW-DF2, 0.48 eV (56%) in RPBE. Of 5 differences over 0.3 eV between those cases, r²SCAN+rVV10 had the right sign in 3, and was off by 0.45 eV (55%) on average. One reference was measured in supercritical CO₂, and one is our slope through two measured rates. No barrier of a metal precursor, or on a nitride, was checked. As a rough test of energies, one molecule's ligand exchanges in r²SCAN+rVV10 released this share of a whole cycle's measured heat, which includes the film's condensation: 72% for Al₂O₃. RPBE has no dispersion term, so can put a state that dispersion binds, as it does a large adsorbed molecule, far too high. The methods' agreement is therefore also counted without it."], "members": [{"member": "Cl", "note": "Its own record lists a doubt.", "r²SCAN+rVV10": 0.88, "HSE06-D3(BJ)": 0.91, "rev-vdW-DF2": 0.85, "RPBE": 0.84, "ωB97M-V": 0.85}, {"member": "NMe₂", "r²SCAN+rVV10": -0.22, "HSE06-D3(BJ)": -0.23, "rev-vdW-DF2": -0.19, "RPBE": -0.63, "ωB97M-V": -0.21}], "agreement": {"margin": 0.03, "all methods but RPBE": {"on_each_member's_sign": {"agree": 2, "disagree": 0}, "on_each_pair's_order": {"agree": 1, "disagree": 0}}, "all methods": {"on_each_member's_sign": {"agree": 2, "disagree": 0}, "on_each_pair's_order": {"agree": 1, "disagree": 0}}, "HSE06-D3(BJ) against r²SCAN+rVV10": {"on_each_member's_sign": {"agree": 2, "disagree": 0}, "on_each_pair's_order": {"agree": 1, "disagree": 0}, "mean_difference": 0.01, "mean_absolute_difference_as_percent_of_the_mean_size": 3.6, "mean_absolute_difference_in_changes_between_members_as_percent_of_their_mean_size": 3.6}, "rev-vdW-DF2 against r²SCAN+rVV10": {"on_each_member's_sign": {"agree": 2, "disagree": 0}, "on_each_pair's_order": {"agree": 1, "disagree": 0}, "mean_difference": 0.0, "mean_absolute_difference_as_percent_of_the_mean_size": 5.5, "mean_absolute_difference_in_changes_between_members_as_percent_of_their_mean_size": 5.5}, "ωB97M-V against r²SCAN+rVV10": {"on_each_member's_sign": {"agree": 2, "disagree": 0}, "on_each_pair's_order": {"agree": 1, "disagree": 0}, "mean_difference": -0.01, "mean_absolute_difference_as_percent_of_the_mean_size": 3.6, "mean_absolute_difference_in_changes_between_members_as_percent_of_their_mean_size": 3.6}, "RPBE against r²SCAN+rVV10": {"on_each_member's_sign": {"agree": 2, "disagree": 0}, "on_each_pair's_order": {"agree": 1, "disagree": 0}, "mean_difference": -0.225, "mean_absolute_difference_as_percent_of_the_mean_size": 40.9, "mean_absolute_difference_in_changes_between_members_as_percent_of_their_mean_size": 33.6}}}]}